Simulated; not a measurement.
{"formula": "SrGe2F6", "space_group": "C2/m", "property": "spin–orbit splittings at the band edges", "method": {"name": "r²SCAN with spin–orbit coupling", "program": "dft", "known_error": "In our tests on 11 semiconductors with no atom heavier than tellurium, r²SCAN's split-off energies were typically 5% under the measured ones (in Carrier and Wei, arXiv:cond-mat/0403409), while its gaps are usually too narrow, and its spin splittings have had only one test against measurement (Sakano et al., arXiv:1205.3005)."}, "notes": ["The bands, and so the gap, were made self-consistent with spin–orbit coupling, with no atom moved.", "The crystal has an inversion, which with time reversal keeps every level twofold, so no band's spins are split.", "Coordinates of k are in the reciprocal axes of the conventional cell.", "The remaining notes are on the crystal's structure and ground state.", "The gap of a halide in r²SCAN+rVV10 is typically 25 to 35% too narrow, by our tests."], "caution": "The crystal's structure or ground state is in some doubt; see the notes after the results.", "values": {"r²SCAN_gap_without_the_coupling_eV": 4.24, "r²SCAN_gap_with_the_coupling_eV": 4.24, "valence_top_at": "near k = (0.02, 0.23, 0.5)", "conduction_bottom_at": "near k = (0, 0.61, 0)", "valence_spin_splitting_meV": 0, "valence_spin_splitting_coefficient_α_eV_Å": 0, "conduction_spin_splitting_meV": 0, "conduction_spin_splitting_coefficient_α_eV_Å": 0}, "structure": {"cell": {"a": 9.861, "b": 6.725, "c": 4.412, "beta": 79.77}, "sites": [["Sr", "2a", 0, 0, 0], ["Ge", "4i", 0.3339, 0, 0.4411], ["F", "4i", 0.1417, 0, 0.4185], ["F", "8j", 0.1388, 0.3026, 0.8517]], "relaxed_in": "r²SCAN+rVV10", "starting_structure": "a calculated one from the Alexandria database"}, "ground_state": {"method": "r²SCAN+rVV10", "program": "dft", "energy_above_hull_meV_per_atom": 96, "magnetic_order": "none"}, "notes_on_the_results": {"notes": ["Without the coupling, neither edge is a threefold level that lies clear of the other bands, so no split-off energy is given.", "The remaining notes are on the crystal's structure and ground state.", "The crystal's relaxation moved far from the starting structure.", "The crystal's strongest bonds, judged by their lengths, formed layers before its relaxation, and now form a three-dimensional network."]}, "run_times": {"this_property": ["r²SCAN single point, 2 runs (9 atoms): 6 s (64 k-points) and 14 s (288 k-points) on 4 vCPUs (AMD EPYC).", "r²SCAN single point with band energies, 3 runs (9 atoms, 64 k-points): from 9 s (bands at 17 k-points) to 18 s (bands at 136 k-points) on 4 vCPUs (AMD EPYC), summing to 40 s.", "r²SCAN+SOC single point with band energies (9 atoms, 64 k-points, with a search for the band edges over many further k-points): 10 s on 16 vCPUs (AMD EPYC).", "Together these used 6.7 vCPU-minutes."]}}